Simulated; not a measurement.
{"material": "amorphous SiO₂/largely crystalline HfO₂ with an oxide layer of 75% Y and 25% P", "family": "dipole layers between amorphous silica and largely crystalline hafnia", "design": {"dopant": "P", "codopant": "Y", "share": 75}, "added_cations_1e14_per_cm2": {"P": 1.81, "Y": 5.44}, "method": "Learned potentials made this structure. NEP89 quenched the two films, and PET-MAD relaxed them, and then, with every mass set to 25 u, melted the middle of the stack at 5000 K, held it at 3200 K for 4.5 ps, cooled it to 1400 K in 9 ps and then to 100 K, and relaxed it. r²SCAN at 500 eV (PAW, Γ point, dipole correction) then relaxed it for up to 12 steps, towards 0.12 eV/Å. Atoms tagged 0 stayed where the potentials put them, and those tagged 2 moved as one body. The undoped stacks' and crystalline oxides' values were calculated beforehand in the DFT code, with the same PAW files. A threshold shift is the vacuum step of a blank, which is the same stack with a layer of HfO₂, less this stack's. In trials with P alone, no chain of bonds joined the silica to the hafnia in 3 of 16 cells. The shift of such a cell is that of two separate faces with the oxide between them, and not of a bonded gate stack.", "check_against_measurements": "This method missed its check: for six elements, differences between mean shifts were 0.32 V off, where 0.25 was allowed and predicting no change gives 0.44. That supports a large change's direction, and not its size. The other quantities are unchecked. No measured shift was compared for P. Measured with Y alone, in other stacks: −0.14 V for 0.1 nm of its oxide, and −0.22 V for 0.7 nm (Zheng et al., IEEE Transactions on Electron Devices, 2022).", "limits": "There is no silicon channel, gate metal or fixed charge, and the layer was put at the interface by hand. The potentials have no explicit long-range electrostatics. PET-MAD's energies favour large dipoles more than r²SCAN's do, so it probably exaggerates differences between layers. The slab's free faces can set its gap. The melt's height is fixed by an assumed volume for each oxide, which the added thickness mostly repeats.", "note": "This is one small glass. Its step scatters from glass to glass by 0.6 to 1.2 V, depending on the layer, so only the mean of many is a prediction. A state's shares are as the DFT code divides it among the atoms, and another division would give other shares.", "zero_of_the_shifts": "The blank only adds HfO₂ to HfO₂, which should shift nothing, yet its vacuum step lies 0.26 ± 0.05 V from that of the stack with no layer, for an unknown cause. So the zero of these shifts is unsure by about that much, and those from the blank were mostly more negative than the measured ones.", "threshold_shift_of_all_cells_V": {"mean": -0.339, "standard_error": 0.076, "cells": 128, "mean_from_the_stack_with_no_layer": -0.074}, "r2SCAN": {"vacuum_step_hafnia_less_silica_eV": -2.022, "slab_gap_eV": 3.606, "highest_filled_state_shares": {"Si": 0.04, "O": 0.95, "Hf": 0.0, "P": 0.0, "Y": 0.01}, "lowest_empty_state_shares": {"Si": 0.0, "O": 0.4, "Hf": 0.6, "P": 0.0, "Y": 0.0}, "threshold_shift_V": 0.11, "largest_force_left_eV_per_angstrom": 0.066, "dopants": {"P": {"effective_coordination_number": 3.94, "oxygen_bond_angstrom": 1.54, "share_of_its_oxygens_on_Si": 0.0, "share_of_its_oxygens_on_Hf": 0.5}, "Y": {"effective_coordination_number": 5.4, "oxygen_bond_angstrom": 2.276, "share_of_its_oxygens_on_Si": 0.52, "share_of_its_oxygens_on_Hf": 0.32}}, "Si_O_Si_bridges": 43, "oxygens_on_one_Si": 10, "O_O_bonds": 0}, "structure_from_the_learned_potentials": {"cell_angstrom": [10.5, 10.5, 29.0], "elements": "Si Si O O O O Si Si O Si Si Si O O Si O O O O O Si Si Si O Si Si O O Si Si O Si O O O O O Si Si O O O O O O O O O O O Si O Si O O O Si O O O Si O O O O O O O O Si Si O O O O O O O O Hf Hf O Hf Hf O O Hf O O Hf Hf O O O Hf O O O O O O O Hf O O Hf Hf Hf Hf O O Hf Hf O O O Hf Hf O O O O O O Hf O O Hf Hf O O O O Hf O O Hf O O O Hf O Hf O O O P O O Y Y O O P Y Y O Y O O Y O O O O O", "tags": "0101000101110111110101010110000011101111000110111011010110100001100110101222221122222221122112121212111111122221122122211121221212122111112211111111111111111111111111", "positions_angstrom": [[0.085, 1.847, 6.104], [1.061, 8.15, 9.166], [5.733, 1.923, 8.766], [2.702, 2.175, 14.349], [9.48, 2.924, 5.472], [9.494, 8.159, 6.044], [8.336, 3.964, 6.099], [9.317, 1.257, 12.836], [6.788, 7.422, 5.814], [3.976, 2.977, 13.788], [6.821, 1.705, 9.976], [1.994, 8.464, 12.111], [6.843, 3.628, 5.525], [3.524, 5.656, 10.66], [4.433, 6.957, 11.0], [3.822, 3.711, 12.361], [5.749, 6.486, 11.821], [9.107, 10.358, 12.086], [8.656, 5.58, 5.995], [7.127, 8.62, 12.062], [0.212, 9.227, 6.395], [0.019, 3.705, 11.209], [4.4, 2.756, 8.371], [10.04, 4.878, 12.124], [8.275, 7.118, 6.476], [8.79, 7.443, 9.544], [1.235, 7.289, 12.917], [4.267, 8.167, 5.032], [3.259, 9.254, 5.782], [3.869, 7.798, 8.151], [1.657, 8.867, 5.671], [5.261, 3.991, 5.786], [6.824, 4.043, 13.736], [8.063, 6.568, 10.671], [9.852, 6.781, 16.474], [4.216, 2.88, 5.161], [3.569, 7.9, 12.024], [10.07, 2.336, 15.454], [7.304, 6.986, 12.077], [3.724, 3.252, 9.713], [1.594, 2.156, 5.555], [10.28, 0.24, 5.908], [2.362, 7.375, 8.579], [4.689, 7.763, 9.58], [10.083, 2.267, 11.879], [8.092, 7.309, 8.096], [8.311, 1.707, 9.319], [1.468, 8.838, 10.604], [7.834, 1.678, 13.379], [3.715, 9.208, 7.353], [6.637, 2.701, 12.898], [8.656, 9.015, 9.938], [5.203, 6.975, 5.711], [6.635, 2.75, 11.248], [8.313, 3.641, 7.68], [10.327, 3.842, 14.941], [7.906, 9.709, 11.187], [0.012, 2.103, 7.705], [10.371, 7.084, 9.422], [4.516, 6.73, 7.151], [3.172, 1.799, 5.832], [5.078, 5.465, 5.086], [3.427, 1.845, 7.443], [1.621, 3.742, 11.045], [9.942, 3.699, 9.696], [3.462, 0.288, 5.275], [4.916, 3.97, 7.398], [10.141, 1.139, 14.265], [6.766, 0.246, 10.676], [9.313, 2.744, 8.573], [3.158, 4.114, 10.953], [0.502, 9.185, 8.013], [7.978, 0.661, 18.375], [4.294, 4.259, 22.155], [1.817, 2.504, 23.913], [4.626, 6.009, 23.966], [9.876, 2.502, 23.967], [1.818, 6.006, 23.913], [3.308, 9.491, 16.283], [9.31, 5.882, 18.398], [3.183, 9.506, 22.44], [7.066, 9.507, 23.911], [5.771, 7.755, 23.541], [0.52, 4.251, 23.542], [4.294, 0.757, 22.156], [1.766, 7.756, 21.954], [0.519, 7.752, 23.541], [5.56, 9.342, 19.899], [0.908, 1.944, 16.286], [0.522, 0.752, 23.542], [8.434, 9.505, 22.439], [0.353, 2.594, 20.092], [5.604, 6.061, 20.116], [9.546, 0.753, 22.155], [4.462, 2.475, 18.22], [7.016, 7.752, 21.954], [3.021, 7.65, 18.403], [1.817, 9.504, 23.913], [0.344, 9.448, 20.22], [7.068, 6.008, 23.914], [8.762, 2.145, 16.409], [2.862, 9.594, 20.117], [6.798, 4.258, 19.821], [5.421, 4.447, 18.181], [5.637, 2.444, 19.834], [1.556, 7.834, 19.838], [1.53, 4.208, 19.757], [3.183, 6.008, 22.44], [5.769, 0.755, 23.542], [4.625, 9.505, 23.966], [7.064, 2.504, 23.911], [3.913, 9.592, 18.206], [9.409, 9.615, 18.79], [9.877, 6.003, 23.964], [1.766, 4.255, 21.957], [8.096, 4.244, 18.243], [8.433, 2.502, 22.441], [8.434, 6.003, 22.439], [4.623, 2.508, 23.968], [8.066, 9.554, 20.369], [2.884, 2.584, 20.255], [9.269, 9.336, 16.633], [9.544, 4.251, 22.156], [8.157, 2.55, 20.241], [3.184, 2.507, 22.439], [7.016, 0.754, 21.955], [0.046, 0.775, 18.477], [5.768, 4.256, 23.543], [9.405, 2.501, 18.575], [7.014, 4.257, 21.957], [8.161, 5.87, 20.25], [1.766, 0.757, 21.955], [9.545, 7.754, 22.152], [6.816, 7.739, 19.88], [8.388, 7.756, 18.615], [2.876, 5.908, 20.297], [6.614, 0.589, 19.88], [2.91, 4.248, 18.11], [4.295, 7.757, 22.153], [9.876, 9.503, 23.966], [1.579, 0.867, 19.843], [0.388, 6.134, 19.67], [4.147, 5.971, 18.725], [5.423, 0.51, 18.076], [0.129, 4.164, 18.113], [2.937, 0.954, 18.256], [6.07, 7.508, 16.467], [5.278, 2.002, 13.547], [4.86, 6.861, 15.722], [6.96, 0.692, 16.378], [6.136, 4.515, 15.689], [8.12, 6.597, 13.38], [1.733, 5.912, 15.24], [10.347, 8.241, 16.541], [1.96, 3.958, 15.915], [2.823, 7.596, 14.747], [0.498, 8.355, 17.976], [1.879, 0.281, 15.056], [6.411, 8.934, 16.08], [5.669, 2.458, 16.57], [10.167, 5.948, 13.878], [2.191, 9.619, 13.245], [5.548, 7.592, 17.994], [7.148, 6.429, 16.461], [4.108, 4.128, 14.958], [0.823, 8.595, 15.44]]}, "structure_after_r2SCAN": {"cell_angstrom": [10.5, 10.5, 29.0], "elements": "Si Si O O O O Si Si O Si Si Si O O Si O O O O O Si Si Si O Si Si O O Si Si O Si O O O O O Si Si O O O O O O O O O O O Si O Si O O O Si O O O Si O O O O O O O O Si Si O O O O O O O O Hf Hf O Hf Hf O O Hf O O Hf Hf O O O Hf O O O O O O O Hf O O Hf Hf Hf Hf O O Hf Hf O O O Hf Hf O O O O O O Hf O O Hf Hf O O O O Hf O O Hf O O O Hf O Hf O O O P O O Y Y O O P Y Y O Y O O Y O O O O O", "tags": "0101000101110111110101010110000011101111000110111011010110100001100110101222221122222221122112121212111111122221122122211121221212122111112211111111111111111111111111", "positions_angstrom": [[0.085, 1.847, 6.104], [1.063, 8.167, 9.132], [5.733, 1.923, 8.766], [2.659, 2.317, 14.162], [9.48, 2.924, 5.472], [9.494, 8.159, 6.044], [8.336, 3.964, 6.099], [9.237, 1.334, 12.717], [6.788, 7.422, 5.814], [3.987, 3.058, 13.67], [6.822, 1.704, 9.943], [1.952, 8.671, 11.954], [6.843, 3.628, 5.525], [3.434, 5.717, 10.651], [4.361, 7.008, 10.982], [3.95, 3.728, 12.214], [5.666, 6.552, 11.816], [9.092, 10.428, 11.984], [8.656, 5.58, 5.995], [7.116, 8.675, 12.057], [0.212, 9.227, 6.395], [-0.014, 3.829, 11.138], [4.4, 2.756, 8.371], [10.005, 5.096, 11.91], [8.275, 7.118, 6.476], [8.78, 7.464, 9.539], [1.093, 7.549, 12.704], [4.267, 8.167, 5.032], [3.259, 9.254, 5.782], [3.869, 7.798, 8.151], [1.657, 8.867, 5.671], [5.261, 3.991, 5.786], [6.803, 4.081, 13.582], [7.995, 6.625, 10.66], [9.663, 7.068, 16.083], [4.216, 2.88, 5.161], [3.493, 7.981, 11.978], [9.997, 2.574, 15.182], [7.22, 7.036, 12.051], [3.647, 3.3, 9.65], [1.594, 2.156, 5.555], [10.28, 0.24, 5.908], [2.362, 7.375, 8.579], [4.681, 7.796, 9.577], [9.883, 2.446, 11.8], [8.092, 7.309, 8.096], [8.329, 1.714, 9.341], [1.502, 9.028, 10.447], [7.741, 1.643, 13.343], [3.715, 9.208, 7.353], [6.597, 2.717, 12.815], [8.626, 9.04, 9.895], [5.203, 6.975, 5.711], [6.625, 2.758, 11.188], [8.313, 3.641, 7.68], [10.251, 4.046, 14.595], [7.877, 9.733, 11.132], [0.012, 2.103, 7.705], [10.371, 7.122, 9.476], [4.516, 6.73, 7.151], [3.172, 1.799, 5.832], [5.078, 5.465, 5.086], [3.427, 1.845, 7.443], [1.607, 3.754, 11.162], [10.011, 3.754, 9.603], [3.462, 0.288, 5.275], [4.916, 3.97, 7.398], [10.118, 1.289, 14.095], [6.723, 0.251, 10.638], [9.313, 2.744, 8.573], [3.126, 4.155, 10.902], [0.502, 9.185, 8.013], [7.716, 0.925, 17.928], [3.936, 4.512, 21.703], [1.46, 2.757, 23.46], [4.269, 6.262, 23.514], [9.518, 2.755, 23.515], [1.46, 6.26, 23.461], [3.198, 9.639, 15.927], [8.957, 6.135, 17.914], [2.826, 9.759, 21.987], [6.708, 9.761, 23.459], [5.414, 8.008, 23.089], [0.162, 4.504, 23.09], [3.936, 1.01, 21.703], [1.408, 8.01, 21.502], [0.161, 8.006, 23.089], [5.25, 9.601, 19.494], [0.813, 2.245, 16.054], [0.164, 1.005, 23.09], [8.077, 9.758, 21.987], [0.035, 2.846, 19.663], [5.282, 6.316, 19.67], [9.188, 1.006, 21.702], [4.239, 2.678, 17.731], [6.659, 8.006, 21.502], [2.746, 7.888, 17.992], [1.46, 9.757, 23.46], [0.028, 9.696, 19.816], [6.71, 6.261, 23.462], [8.634, 2.408, 16.042], [2.556, 9.837, 19.707], [6.468, 4.505, 19.364], [5.109, 4.688, 17.744], [5.311, 2.684, 19.387], [1.232, 8.084, 19.393], [1.191, 4.472, 19.308], [2.825, 6.261, 21.988], [5.411, 1.008, 23.09], [4.268, 9.758, 23.514], [6.706, 2.757, 23.459], [3.702, 9.808, 17.871], [9.126, 9.89, 18.376], [9.519, 6.256, 23.512], [1.408, 4.508, 21.504], [7.741, 4.47, 17.756], [8.075, 2.755, 21.988], [8.076, 6.256, 21.987], [4.266, 2.762, 23.515], [7.744, 9.828, 19.926], [2.542, 2.824, 19.828], [9.034, 9.603, 16.201], [9.186, 4.504, 21.703], [7.813, 2.802, 19.803], [2.826, 2.761, 21.987], [6.658, 1.008, 21.503], [-0.23, 1.034, 18.06], [5.411, 4.51, 23.091], [9.104, 2.753, 18.161], [6.656, 4.51, 21.504], [7.825, 6.107, 19.78], [1.409, 1.011, 21.502], [9.187, 8.007, 21.7], [6.517, 7.997, 19.437], [8.143, 8.044, 18.241], [2.542, 6.151, 19.861], [6.33, 0.855, 19.408], [2.609, 4.488, 17.72], [3.937, 8.01, 21.701], [9.518, 9.756, 23.514], [1.3, 1.129, 19.391], [0.054, 6.423, 19.197], [3.82, 6.201, 18.3], [5.179, 0.728, 17.624], [-0.224, 4.441, 17.719], [2.7, 1.159, 17.819], [5.932, 7.755, 16.121], [5.262, 2.015, 13.525], [4.821, 7.035, 15.316], [6.809, 0.931, 15.835], [6.117, 4.757, 15.472], [7.971, 6.62, 13.384], [1.638, 6.169, 15.003], [10.134, 8.536, 16.138], [1.871, 4.189, 15.544], [2.758, 7.842, 14.492], [0.269, 8.689, 17.567], [1.763, 0.481, 14.865], [6.294, 9.148, 15.679], [5.624, 2.686, 16.257], [10.11, 6.176, 13.662], [2.181, 9.841, 13.052], [5.278, 7.903, 17.585], [7.024, 6.69, 16.308], [4.065, 4.264, 14.78], [0.648, 8.864, 15.077]]}, "run_times": ["melt and quench of 2 cells with the learned potential PET-MAD, 64 runs (166 atoms): 2,109 to 5,119 s each on 4 vCPUs (AMD EPYC, Intel Xeon).", "r²SCAN relaxation, 128 runs (166 atoms): 110 to 1,414 s each on 16 vCPUs (AMD EPYC, Intel Xeon).", "HSE06 single point, 4 runs (166 atoms): 738 to 1,141 s each on 16 vCPUs (Intel Xeon)."]}